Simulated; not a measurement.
{"formula": "La2YTaO7", "space_group": "Cmcm", "property": "dielectric response", "method": {"name": "r²SCAN perturbation theory, at 0 K", "program": "dft"}, "notes": ["The indices and the reflectance, at normal incidence, hold well below the gap and above the vibrations, and the polarisability is by Clausius and Mossotti's relation. A single permittivity is a mean over directions, and the single index and the reflectance follow from the mean electronic permittivity. The principal indices are listed lowest first, and the birefringence is their spread.", "Tensors have x along a and y in the plane of a and b, and a Born tensor is that of the atom at its site's listed position, with a row for each direction of the field. An element's sites are numbered in the structure's order.", "The listed frequencies are harmonic, at Γ and transverse, with each degenerate set given once, and a negative one is imaginary. Stability away from Γ wasn't calculated.", "The values leave out spin–orbit coupling.", "The remaining notes are on the crystal's structure and ground state.", "In a wide-gap oxide of Ti, V, Nb, Ta, Mo or W, the gap in r²SCAN is typically 0 to 15% below the measured edge of absorption, by our tests."], "structure": {"cell": {"a": 7.59, "b": 11.022, "c": 7.685}, "sites": [["La", "8g", 0.2345, 0.2666, 0.25], ["Y", "4a", 0, 0, 0], ["Ta", "4b", 0, 0.5, 0], ["O", "4c", 0, 0.1272, 0.25], ["O", "4c", 0, 0.4479, 0.25], ["O", "4c", 0, 0.88, 0.25], ["O", "16h", 0.1932, 0.3803, 0.5274]], "relaxed_in": "r²SCAN", "starting_structure": "a guess, made by putting other elements into another crystal's structure, and relaxing or resizing it with learned potentials"}, "values": {"static_permittivity": null, "electronic_permittivity": 4.4, "ionic_permittivity": null, "refractive_index": 2.1, "principal_refractive_indices": [2.085, 2.096, 2.114], "birefringence": 0.029, "reflectance_below_the_gap": 0.126, "electronic_polarisability_Å3_per_formula_unit": 20.4, "static_permittivity_tensor": null, "electronic_permittivity_tensor": [[4.39, 0, 0], [0, 4.47, 0], [0, 0, 4.35]], "born_charges_e": [{"site": "La", "mean": 4.21, "tensor": [[3.91, 0.11, 0], [0.31, 4.66, 0], [0, 0, 4.05]]}, {"site": "Y", "mean": 3.96, "tensor": [[3.92, 0, 0], [0, 3.53, 0.08], [0, 0.05, 4.44]]}, {"site": "Ta", "mean": 7.02, "tensor": [[7.36, 0, 0], [0, 6.8, -0.48], [0, -1.17, 6.89]]}, {"site": "O1", "mean": -2.75, "tensor": [[-2.89, 0, 0], [0, -2.93, 0], [0, 0, -2.42]]}, {"site": "O2", "mean": -2.89, "tensor": [[-1.56, 0, 0], [0, -2.06, 0], [0, 0, -5.04]]}, {"site": "O3", "mean": -2.7, "tensor": [[-3.06, 0, 0], [0, -2.55, 0], [0, 0, -2.5]]}, {"site": "O4", "mean": -2.76, "tensor": [[-2.89, 1.17, -0.17], [1.19, -3.03, 0.2], [-0.24, 0.27, -2.37]]}], "infrared_active_frequencies_cm-1": [-115, 68, 69, 86, 87, 103, 133, 141, 149, 171, 179, 193, 215, 217, 250, 256, 263, 272, 297, 306, 330, 331, 404, 429, 452, 455, 462, 556, 566, 609], "permittivity_that_each_adds": null, "other_optical_frequencies_cm-1": [-119, 58, 68, 87, 103, 124, 128, 136, 169, 185, 193, 233, 252, 270, 287, 291, 319, 329, 370, 372, 372, 374, 422, 424, 445, 462, 511, 524, 565, 613, 647, 744, 851], "highest_polar_longitudinal_frequency_cm-1": 690}, "ground_state": {"method": "r²SCAN", "program": "dft", "energy_above_hull_meV_per_atom": 79, "magnetic_order": "none"}, "notes_on_the_results": {"notes": ["The static permittivity is too unsure to count as a result. A vibration at Γ is imaginary, at 119i cm⁻¹, so in r²SCAN the crystal would distort, unless zero-point motion or heat holds it. The ions' response holds only at a minimum. Moving the atoms along the vibration at 119i cm⁻¹ would lower the space group to C222_1. From the electrons and the real vibrations alone, the static permittivity would be 23.8 along a, 27.3 along b and 35.0 along c, with a mean of 28.7. That leaves out a polar vibration that came out imaginary or at zero, so a real crystal's value may be far higher for a field along that vibration's dipole.", "The lowest optical vibration's kinetic energy is 73% Y and 24% O, and the highest one's 100% O.", "By site, the lowest vibration's kinetic energy is 73% Y and 24% O4.", "The structure's symmetry forbids piezoelectricity."], "on_the_method": {"known_error": "In our tests against measurements, in r²SCAN, electronic permittivities under 5, in transition metals' compounds, were typically 10% off (4 crystals)."}}, "run_times": {"this_property": ["r²SCAN DFPT Γ-point phonons, permittivity and Born charges with their ground state (22 atoms, 36 k-points, further k-points of its own for the field's response): 38 s on 16 vCPUs (AMD EPYC)."]}}